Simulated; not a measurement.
{"formula": "KBrF6", "space_group": "R-3m", "property": "spin–orbit splittings at the band edges", "method": {"name": "r²SCAN with spin–orbit coupling", "program": "dft", "known_error": "In our tests on 11 semiconductors with no atom heavier than tellurium, r²SCAN's split-off energies were typically 5% under the measured ones (in Carrier and Wei, arXiv:cond-mat/0403409), while its gaps are usually too narrow, and its spin splittings have had only one test against measurement (Sakano et al., arXiv:1205.3005)."}, "notes": ["The bands, and so the gap, were made self-consistent with spin–orbit coupling, with no atom moved.", "The crystal has an inversion, which with time reversal keeps every level twofold, so no band's spins are split.", "Coordinates of k are in the reciprocal axes of the conventional cell.", "The remaining notes are on the crystal's structure and ground state.", "The gap of a halide in r²SCAN is typically 25 to 35% too narrow, by our tests."], "structure": {"cell": {"a": 7.583, "c": 7.282}, "sites": [["K", "3a", 0, 0, 0], ["Br", "3b", 0, 0, 0.5], ["F", "18h", 0.1149, 0.8851, 0.6538]], "relaxed_in": "r²SCAN", "starting_structure": "a calculated one from the Alexandria database"}, "values": {"r²SCAN_gap_without_the_coupling_eV": 4.09, "r²SCAN_gap_with_the_coupling_eV": 3.88, "valence_top_at": "near k = (0, 0.01, 0.83)", "conduction_bottom_at": "near k = (0.01, 0.01, 0.72)", "valence_spin_splitting_meV": 0, "valence_spin_splitting_coefficient_α_eV_Å": 0, "conduction_spin_splitting_meV": 0, "conduction_spin_splitting_coefficient_α_eV_Å": 0}, "ground_state": {"method": "r²SCAN", "program": "dft", "energy_above_hull_meV_per_atom": 0, "magnetic_order": "none"}, "notes_on_the_results": {"notes": ["Without the coupling, the conduction edge at the zone-boundary point k = (0.5, 0.5, 0) has three levels within 551 meV. With it, the second pair of levels there lies 452 meV higher than the first, and the third 750 meV higher. The closest fit to one threefold level has a split-off energy of 446 meV. That doesn't count as a value, since levels so far apart may be unrelated, and fit by chance.", "Without the coupling, the valence edge isn't a threefold level that lies clear of the other bands, so it gets no split-off energy.", "The remaining notes are on the crystal's structure and ground state.", "The crystal's relaxation began in space group C2/m with 8 atoms in the primitive cell, and ended within 0.03 Å of the higher symmetry of space group R-3m."]}, "run_times": {"this_property": ["r²SCAN+SOC single point with band energies (8 atoms, 84 k-points, with a search for the band edges over many further k-points): 9 s on 16 vCPUs (Intel Xeon)."]}}